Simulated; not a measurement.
{"formula": "VPd9Sb2", "space_group": "P4/mmm", "property": "magnetocrystalline anisotropy and orbital moments", "method": {"name": "r²SCAN with spin–orbit coupling, in the projected form, by second variation, summed by tetrahedra", "program": "dft", "known_error": "On 20 ferromagnetic metals in our tests, given their measured structures and orders, it had the measured easy direction for 16 and the anisotropy constant within a factor of two for 10, but another order can reverse its sign. r²SCAN has no unique form for spins that can tilt. On 60 random magnets with small cells, in the DFT code but with smearing, older PAW data and coarser k-meshes, the spin–orbit part in its multicollinear form, which we trust less, differed from the projected form's by a median of 21%, and had the other sign for 6. In the projected form, second variation came within 10% of self-consistent runs for 56 of the 58 of those that had both."}, "notes": ["In the calculated order, spins are opposed in all of the V–V pairs at 3.98 Å and in none at 5.62 Å. The real crystal's pattern can be another.", "The anisotropy is for 0 K, and includes the dipolar energy. We haven't tested the orbital moments against measurements.", "The remaining notes are on the crystal's structure and ground state.", "r²SCAN can give a metal moments that are too large, or that the real one lacks, and can choose the wrong order."], "values": {"anisotropy_constant_MJ_per_m3": 0.8, "anisotropy_energy_meV_per_magnetic_atom": 0.94, "easy_axis": "c", "direction_is_clear_of_the_k_point_error": true, "orbital_moments_μB": {"spins along c": {"V": -0.004}, "spins along a": {"V": 0.009}}}, "structure": {"cell": {"a": 3.977, "c": 11.907}, "sites": [["V", "1a", 0, 0, 0], ["Pd", "1c", 0.5, 0.5, 0], ["Pd", "2e", 0, 0.5, 0.5], ["Pd", "2h", 0.5, 0.5, 0.3309], ["Pd", "4i", 0, 0.5, 0.1586], ["Sb", "2g", 0, 0, 0.328]], "relaxed_in": "r²SCAN", "starting_structure": "a calculated one from the Alexandria database"}, "ground_state": {"method": "r²SCAN", "program": "dft", "energy_above_hull_meV_per_atom": 44, "magnetic_order": "antiferromagnetic"}, "notes_on_the_results": {"notes": ["Spin–orbit coupling is added to the collinear state by second variation. In r²SCAN the spin moments within atomic spheres are V ±1.90 μB.", "The easy axis is c. Spins at right angles to it, along a, cost 0.94 meV per magnetic atom more, so K = 0.80 MJ/m³, to within about 0.14 from the k-points and how they are summed.", "In meV per magnetic atom, the energy along a less that along c is made of +0.60 from spin–orbit coupling in second variation with smearing, +0.34 from removing the smearing and +0.01 from the dipolar fields between the atoms (without a sample's shape). Half the change in each element's spin–orbit energy is V +0.06, Pd +0.24, Sb +0.27. That splits what two elements cause together equally between them, and would add up to the first part if second order were exact. The shares leave out what removing the smearing adds, so they are at best a rough guide to which element causes the anisotropy.", "Orbital moments are means over a site's atoms, projected on orthogonalised (Löwdin) atomic orbitals, in second variation, and positive where parallel to the atom's spin.", "The dipolar part is summed over the spin density of the run without spin–orbit coupling. It leaves out each atom's field on itself, taking an atom to be all the points that lie nearest to it.", "In its projected form, r²SCAN sees the spin density only along the direction that is being tested, so a tilt of the spins away from that direction has no exchange field.", "The finest k-mesh has 3,969 points. The directions' energies are summed on it by tetrahedra, which have no smearing but converge more slowly with the k-mesh. The density, the spin and orbital moments and the elements' shares have a Gaussian smearing of 0.1 eV. The PAW data and the cutoff, of 429 eV, are the defaults of the DFT code."]}, "run_times": {"this_property": ["r²SCAN single point (24 atoms, 147 k-points, spin-polarised): 1.9 min on 8 vCPUs (Intel Xeon).", "NumPy and SciPy, dipolar sum over the spin density: 22 s on 8 vCPUs (Intel Xeon).", "r²SCAN single point with force-theorem magnetic anisotropy, continued from the converged state, 2 runs (24 atoms, 147 k-points, spin-polarised): 14 min (1,176-point k-mesh for the non-self-consistent bands) and 28 min (3,969-point k-mesh for the non-self-consistent bands) on 8 vCPUs (Intel Xeon).", "Together these used 5.8 vCPU-hours."]}}